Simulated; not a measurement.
{"formula": "RbGdSe2", "space_group": "P6_3/mmc", "property": "effective masses", "method": {"name": "r²SCAN+rVV10 without spin–orbit coupling or phonons, as the bare bands' conductivity masses, averaged over each edge's carriers at 300 K", "program": "The DFT code and BoltzTraP2 26.3.1", "known_error": "We have no test on magnets, whose masses depend strongly on the functional."}, "notes": ["A carrier's mass is the harmonic mean over directions.", "The distance to the next band is the least at one k-point, among the states within 0.1 eV of the edge.", "The masses are averaged over magnetic domains.", "Spin–orbit coupling on its heavy atoms can change the masses markedly.", "The moments are held in their order, which a real crystal may have lost at 300 K. Another order, even of nearly the same energy, can halve or double a heavy mass.", "Values are capped at 50 mₑ. A heavier mass is only rough, and the interpolation's noise can make it far too light.", "The remaining notes are on the crystal's structure and ground state.", "The gap in r²SCAN+rVV10 is typically 20 to 30% too narrow, by our tests.", "r²SCAN+rVV10 can choose the wrong magnetic order, or give one to a crystal that really has none."], "structure": {"cell": {"a": 4.235, "c": 15.826}, "sites": [["Rb", "2c", "1/3", "2/3", 0.25], ["Gd", "2a", 0, 0, 0], ["Se", "4f", "1/3", "2/3", 0.5995]], "relaxed_in": "r²SCAN+rVV10", "starting_structure": "a calculated one from the Alexandria database"}, "values": {"electron_mass_mₑ": 0.67, "electron_masses_by_direction_mₑ": {"in the ab plane": 0.63, "along c": 0.77}, "electron_density_of_states_mass_mₑ": 1.1, "effective_density_of_conduction_states_at_300_K_per_cm3": 2.8e+19, "distance_to_the_next_conduction_band_of_its_spin_eV": 0.0, "hole_mass_mₑ": 0.99, "hole_masses_by_direction_mₑ": {"in the ab plane": 0.66, "along c": "over 50"}, "hole_density_of_states_mass_mₑ": 2.9, "effective_density_of_valence_states_at_300_K_per_cm3": 1.2e+20, "distance_to_the_next_valence_band_of_its_spin_eV": 0.0}, "ground_state": {"method": "r²SCAN+rVV10", "program": "dft", "energy_above_hull_meV_per_atom": 0, "magnetic_order": "antiferromagnetic"}, "notes_on_the_results": {"notes": ["Holes: 0.66 mₑ in the ab plane and over 57 along c, with a harmonic mean of 0.99. Their density-of-states mass, with all bands and valleys, is 2.89 mₑ. At the edge's own wavevector, the next band of its spin lies 0.01 eV lower. Among the states within 0.1 eV of the edge, that vertical distance falls to zero.", "The magnetic cell is twice as large as the crystal's primitive cell. That folds the bands, so the next band can be the same one, brought from another wavevector."]}, "run_times": {"this_property": ["r²SCAN+rVV10 single point with band energies, 6 runs (16 atoms, 150 k-points, spin-polarised): from 40 s (bands at 32 k-points) to 2.7 min (bands at 320 k-points) on 16 vCPUs (Intel Xeon), summing to 12 min.", "BoltzTraP2, band interpolation and Boltzmann transport (16 atoms, 28 bands, 671 irreducible k-points): 19 s on 4 vCPUs (AMD EPYC).", "Together these used 3.2 vCPU-hours."]}}